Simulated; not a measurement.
{"formula": "Bi2PaMoO8", "space_group": "Cmmm", "property": "refractive index and optical absorption", "method": {"name": "r²SCAN by independent particles, moved to HSE06's gap, without excitons, local fields, phonons or spin–orbit coupling", "program": "dft", "known_error": "We have no test on magnets, and in our tests on 54 other crystals with direct gaps over 1.2 eV, it missed the refractive index measured below the gap by 3% on average."}, "notes": ["Spin–orbit coupling, which is left out, may change the gap and this spectrum.", "The onsets share the error of HSE06's gap. In our one test on a magnet of a 4d or 5d metal HSE06's gap was about 2 eV wider than the measured one, and in 44 magnetic insulators of 3d metals it missed by 0.7 eV on average.", "The remaining notes are on the crystal's structure and ground state.", "Few compounds of Pa have been made, so a missing competing phase is likelier than usual.", "With spin–orbit coupling a gap in r²SCAN is usually too narrow, so it needn't be nearer the real one than the gap without.", "r²SCAN can choose the wrong magnetic order, or give one to a crystal that really has none."], "caution": "Some of these results are doubtful; see the notes after them.", "structure": {"cell": {"a": 7.361, "b": 7.333, "c": 6.738}, "sites": [["Bi", "4k", 0, 0, 0.255], ["Pa", "2b", 0.5, 0, 0], ["Mo", "2c", 0.5, 0, 0.5], ["O", "4g", 0.1952, 0, 0], ["O", "4h", 0.2513, 0, 0.5], ["O", "8n", 0, 0.3217, 0.2571]], "relaxed_in": "r²SCAN", "starting_structure": "a calculated one from the Alexandria database"}, "values": {"refractive_index_at_long_wavelengths": 2.41, "electronic_permittivity": 5.79, "refractive_index_at_589_nm": 2.64, "refractive_index_at_589_nm_by_polarisation": {"along a": 2.73, "along b": 2.67, "along c": 2.5}, "birefringence_at_long_wavelengths": 0.227, "birefringence_at_589_nm": 0.224, "abbe_number": null, "onset_of_direct_absorption_at_1_per_μm_eV": 2.3, "onset_above_band_gap_eV": 0.44, "onset_of_direct_absorption_at_10_per_μm_eV": 2.42, "direct_absorption_at_589_nm_per_μm": 0.19, "efficiency_of_an_ideal_solar_cell_0.5_μm_thick_by_direct_absorption_percent": 14.0}, "ground_state": {"method": "r²SCAN", "program": "dft", "energy_above_hull_meV_per_atom": 141, "magnetic_order": "antiferromagnetic"}, "notes_on_the_results": {"notes": ["Every transition is moved up by 1.03 eV, which makes the least direct gap 1.98 eV, as in HSE06. The band gap in HSE06 is 1.86 eV, and without phonons nothing is absorbed between the two.", "The transition across r²SCAN's least direct gap is forbidden or nearly so: its Kane energy 2|p|²/m is under 0.01 eV. The first transition at that point whose mean Kane energy is 1 eV or more lies 2.00 eV higher.", "Direct absorption that is under 1 per μm, but can still matter in a thick piece, begins at the least direct gap of 1.98 eV.", "Some polarisation reaches 1 per μm at 2.29 eV, and at 2.57 eV all of them do, a spread of 0.29 eV. By axis, it is first reached at 2.35 eV along a, 2.29 eV along b and 2.50 eV along c.", "Up to 9 eV, the mean ε₂, smoothed by 0.1 eV, has peaks of 1.8 at 2.5 eV, 4.6 at 4.1 eV, 7.7 at 5.8 eV and 6.7 at 7.6 eV.", "Light of 589 nm lies above the direct gap, so the index there is the real part of a complex one, which we haven't tested and which can change fast with the wavelength. The mean index doesn't rise from 656 nm to 486, where it is 2.56 and 2.49, so it has no Abbe number.", "Sunlight (AM1.5G) offers 18.1 mA/cm² above the band gap of 1.86 eV, of which a film 500 nm thick on a mirror, with no reflection at its front, absorbs 9.8 by direct transitions. With only the radiative loss of a perfect absorber with that gap, a film's efficiency would be 14.0%. That is as uncertain as the absorption near the edge.", "The shift exceeds the gap that it corrects, so the strength of the absorption near the edge is uncertain. Where that absorption is strong, the index is uncertain too, even at long wavelengths. In a magnet one shift for all transitions is crude, and those within an ion's own shell, which colour many such crystals, are missing. With Bi and Pa, spin–orbit coupling could lower the edge by anything from almost nothing to about 1.2 eV, and no value from this spectrum is corrected for that. If p, d or f levels of Bi and Pa form a band edge, spin–orbit coupling mixes them, which can brighten a weak or forbidden transition, though not one that parity forbids, and can shrink the spread between polarisations. r²SCAN misplaces the f levels of Pa, so the transitions from or to them are unreliable.", "The order of its spins splits polarisations that the given structure makes alike, so the spread of the onsets is unsure, and the birefringence may owe something to that order.", "The remaining notes are on the crystal's structure and ground state.", "Without a U, the gap in r²SCAN of a compound with moments on an open d shell can be several times too narrow."]}, "run_times": {"this_property": ["HSE06 single point with band energies (24 atoms, 24 k-points, bands at 8 k-points, spin-polarised): 4.1 min on 16 vCPUs (AMD EPYC).", "r²SCAN single point with independent-particle optics, 2 runs (24 atoms, 108 k-points, spin-polarised): 41 s (1 k-point for the optics, 66 empty bands) and 26 min (110 empty bands, k·p interpolation between the k-points) on 16 vCPUs (Intel Xeon).", "Together these used 8.1 vCPU-hours."]}}